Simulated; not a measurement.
{"formula": "AgTa2F11", "space_group": "Ibam", "property": "band gap", "method": {"name": "HSE06, without phonons or spin–orbit coupling, but for the values that name the coupling", "program": "dft"}, "notes": ["The change that spin–orbit coupling makes to the gap is from HSE06 made self-consistent with it.", "Coordinates of k are in the reciprocal axes of the conventional cell."], "values": {"band_gap_eV": 4.72, "gap_type": "indirect", "valence_top_at": "zone-boundary point k = (0, 0, 1)", "conduction_bottom_at": "Γ", "least_direct_gap_eV": 4.75, "least_direct_gap_at": "zone-boundary point k = (0, 0, 1)", "band_gap_with_spin_orbit_eV": 4.46, "least_direct_gap_with_spin_orbit_eV": 4.5}, "structure": {"cell": {"a": 7.798, "b": 10.058, "c": 10.881}, "sites": [["Ag", "4a", 0, 0, 0.25], ["Ta", "8j", 0.1197, 0.3159, 0], ["F", "4d", 0.5, 0, 0], ["F", "8j", 0.1314, 0.7117, 0], ["F", "16k", 0.1033, 0.1836, 0.1234], ["F", "16k", 0.2438, 0.4077, 0.1228]], "relaxed_in": "r²SCAN", "starting_structure": "a calculated one from the Alexandria database"}, "ground_state": {"method": "r²SCAN", "program": "dft", "energy_above_hull_meV_per_atom": 35, "band_gap_eV": 3.24, "band_gap_with_spin_orbit_eV": 2.98, "magnetic_order": "none"}, "notes_on_the_results": {"on_the_method": {"known_error": "In our tests on ten ionic halides to which it gave 4 to 6 eV, HSE06 was 1.1 to 2.6 eV narrower than the measured band gap."}}, "run_times": {"this_property": ["HSE06 single point with band energies (28 atoms, 16 k-points, bands at 3 k-points): 26 s on 16 vCPUs (AMD EPYC).", "HSE06 single point (28 atoms, 16 k-points): 22 s on 16 vCPUs (AMD EPYC).", "HSE06+SOC single point (28 atoms, 16 k-points): 87 s on 32 vCPUs (AMD EPYC).", "Together these used 59 vCPU-minutes."]}}